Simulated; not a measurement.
{"series": "Permittivity and gap: perovskite CaMO₃, as a (111) film at −2% biaxial strain", "what_changes": "M", "about": "These values are gathered from the members' own records, and the series may have further members that aren't given here. A pair of members is compared in the methods that have both. The methods disagree on it if two put it in opposite orders, each by more than any stated margin, and it's otherwise too close to tell if one is within that margin. Signs are counted likewise. A percentage is null where the mean size is within the margin. Agreement between methods doesn't show that they're right.", "quantities": [{"quantity": "1000 over the static permittivity normal to the film", "methods_and_checks": [{"for": ["Hf", "Zr"], "about": "DFT in VASP at 0 K, in small ordered cells, from structures that the learned potential PET-MAD proposed. Each functional has its own relaxations. A ferroelectric cell's permittivity is that of one frozen domain. So a dopant or strain that makes it more polar can lower it here, and yet raise it at room temperature, by bringing the Curie point nearer. No such permittivity has a check against measurements. Of the checks against measurements that bear on such cells, r²SCAN+rVV10 passed 2 and missed 1, as the members' records say."}, {"for": ["Ti"], "about": "DFT in VASP at 0 K, in small ordered cells, from structures that the learned potential PET-MAD proposed. Each functional has its own relaxations. A ferroelectric cell's permittivity is that of one frozen domain. So a dopant or strain that makes it more polar can lower it here, and yet raise it at room temperature, by bringing the Curie point nearer. No such permittivity has a check against measurements. Of the checks against measurements that bear on such cells, r²SCAN+rVV10 passed 2 and missed 3, as the members' records say. Undoped CaTiO₃'s permittivity in r²SCAN+rVV10 is about 290 to 590 along its axes, against a measured 170 at room temperature (quoted by Železný and others)."}], "members": [{"member": "Hf", "r²SCAN+rVV10": 35.9, "PBEsol": 31.9, "LDA": 34.0}, {"member": "Ti", "r²SCAN+rVV10": 4.9, "PBEsol": 3.8, "LDA": 7.7}, {"member": "Zr", "r²SCAN+rVV10": 27.6, "PBEsol": 24.6, "LDA": 27.1}], "agreement": {"margin": 0.5, "all methods": {"on_each_member's_sign": {"agree": 3, "disagree": 0}, "on_each_pair's_order": {"agree": 3, "disagree": 0}}, "PBEsol against r²SCAN+rVV10": {"on_each_member's_sign": {"agree": 3, "disagree": 0}, "on_each_pair's_order": {"agree": 3, "disagree": 0}, "mean_difference": -2.7, "mean_absolute_difference_as_percent_of_the_mean_size": 11.8, "mean_absolute_difference_in_changes_between_members_as_percent_of_their_mean_size": 9.4}, "LDA against r²SCAN+rVV10": {"on_each_member's_sign": {"agree": 3, "disagree": 0}, "on_each_pair's_order": {"agree": 3, "disagree": 0}, "mean_difference": 0.133, "mean_absolute_difference_as_percent_of_the_mean_size": 7.6, "mean_absolute_difference_in_changes_between_members_as_percent_of_their_mean_size": 15.2}}}, {"quantity": "1000 over the mean static permittivity", "methods_and_checks": [{"for": ["Hf", "Zr"], "about": "DFT in VASP at 0 K, in small ordered cells, from structures that the learned potential PET-MAD proposed. Each functional has its own relaxations. A ferroelectric cell's permittivity is that of one frozen domain. So a dopant or strain that makes it more polar can lower it here, and yet raise it at room temperature, by bringing the Curie point nearer. No such permittivity has a check against measurements. Of the checks against measurements that bear on such cells, r²SCAN+rVV10 passed 2 and missed 1, as the members' records say."}, {"for": ["Ti"], "about": "DFT in VASP at 0 K, in small ordered cells, from structures that the learned potential PET-MAD proposed. Each functional has its own relaxations. A ferroelectric cell's permittivity is that of one frozen domain. So a dopant or strain that makes it more polar can lower it here, and yet raise it at room temperature, by bringing the Curie point nearer. No such permittivity has a check against measurements. Of the checks against measurements that bear on such cells, r²SCAN+rVV10 passed 2 and missed 3, as the members' records say. Undoped CaTiO₃'s permittivity in r²SCAN+rVV10 is about 290 to 590 along its axes, against a measured 170 at room temperature (quoted by Železný and others)."}], "members": [{"member": "Hf", "r²SCAN+rVV10": 40.2, "PBEsol": 36.1, "LDA": 38.1}, {"member": "Ti", "r²SCAN+rVV10": 6.0, "PBEsol": 4.4, "LDA": 8.5}, {"member": "Zr", "r²SCAN+rVV10": 31.2, "PBEsol": 28.3, "LDA": 30.9}], "agreement": {"margin": 0.5, "all methods": {"on_each_member's_sign": {"agree": 3, "disagree": 0}, "on_each_pair's_order": {"agree": 3, "disagree": 0}}, "PBEsol against r²SCAN+rVV10": {"on_each_member's_sign": {"agree": 3, "disagree": 0}, "on_each_pair's_order": {"agree": 3, "disagree": 0}, "mean_difference": -2.87, "mean_absolute_difference_as_percent_of_the_mean_size": 11.1, "mean_absolute_difference_in_changes_between_members_as_percent_of_their_mean_size": 7.3}, "LDA against r²SCAN+rVV10": {"on_each_member's_sign": {"agree": 3, "disagree": 0}, "on_each_pair's_order": {"agree": 3, "disagree": 0}, "mean_difference": 0.0333, "mean_absolute_difference_as_percent_of_the_mean_size": 6.3, "mean_absolute_difference_in_changes_between_members_as_percent_of_their_mean_size": 13.5}}}, {"quantity": "the permittivity between fields of ±1 MV/cm normal to the film", "methods_and_checks": [{"for": ["Hf", "Zr"], "about": "DFT in VASP at 0 K, in small ordered cells, from structures that the learned potential PET-MAD proposed. Each functional has its own relaxations. For such cells it has no check against measurements."}, {"for": ["Ti"], "about": "DFT in VASP at 0 K, in small ordered cells, from structures that the learned potential PET-MAD proposed. Each functional has its own relaxations. Of the checks against measurements that bear on such cells, r²SCAN+rVV10 passed none and missed 1, as the members' records say."}], "members": [{"member": "Hf", "r²SCAN+rVV10": 27.7, "PBEsol": 31.3, "LDA": 29.4}, {"member": "Ti", "r²SCAN+rVV10": 163.0, "PBEsol": 180.0, "LDA": 121.0}, {"member": "Zr", "r²SCAN+rVV10": 36.3, "PBEsol": 40.5, "LDA": 36.8}], "agreement": {"margin": 3.6, "all methods": {"on_each_member's_sign": {"agree": 3, "disagree": 0}, "on_each_pair's_order": {"agree": 3, "disagree": 0}}, "PBEsol against r²SCAN+rVV10": {"on_each_member's_sign": {"agree": 3, "disagree": 0}, "on_each_pair's_order": {"agree": 3, "disagree": 0}, "mean_difference": 8.27, "mean_absolute_difference_as_percent_of_the_mean_size": 10.9, "mean_absolute_difference_in_changes_between_members_as_percent_of_their_mean_size": 9.9}, "LDA against r²SCAN+rVV10": {"on_each_member's_sign": {"agree": 3, "disagree": 0}, "on_each_pair's_order": {"agree": 3, "disagree": 0}, "mean_difference": -13.3, "mean_absolute_difference_as_percent_of_the_mean_size": 19.5, "mean_absolute_difference_in_changes_between_members_as_percent_of_their_mean_size": 32.3}}}, {"quantity": "the gap, in eV", "methods_and_checks": ["DFT in VASP at 0 K, in small ordered cells, from structures that the learned potential PET-MAD proposed. Each functional has its own relaxations, but for the hybrids and any G₀W₀, which are on the r²SCAN+rVV10 structures. Of the checks against measurements that bear on such cells, HSE06 passed 1 and missed none, as the members' records say."], "members": [{"member": "Hf", "r²SCAN+rVV10": 4.98, "PBEsol": 4.37, "LDA": 4.34, "HSE06": 6.11, "dielectric-dependent hybrid": 6.62}, {"member": "Ti", "r²SCAN+rVV10": 2.83, "PBEsol": 2.39, "LDA": 2.38, "HSE06": 3.96, "dielectric-dependent hybrid": 3.87}, {"member": "Zr", "r²SCAN+rVV10": 4.53, "PBEsol": 3.96, "LDA": 3.97, "HSE06": 5.64, "dielectric-dependent hybrid": 6.04}], "agreement": {"margin": 0.02, "all methods": {"on_each_member's_sign": {"agree": 3, "disagree": 0}, "on_each_pair's_order": {"agree": 3, "disagree": 0}}, "PBEsol against r²SCAN+rVV10": {"on_each_member's_sign": {"agree": 3, "disagree": 0}, "on_each_pair's_order": {"agree": 3, "disagree": 0}, "mean_difference": -0.54, "mean_absolute_difference_as_percent_of_the_mean_size": 13.1, "mean_absolute_difference_in_changes_between_members_as_percent_of_their_mean_size": 7.9}, "LDA against r²SCAN+rVV10": {"on_each_member's_sign": {"agree": 3, "disagree": 0}, "on_each_pair's_order": {"agree": 3, "disagree": 0}, "mean_difference": -0.55, "mean_absolute_difference_as_percent_of_the_mean_size": 13.4, "mean_absolute_difference_in_changes_between_members_as_percent_of_their_mean_size": 8.8}, "HSE06 against r²SCAN+rVV10": {"on_each_member's_sign": {"agree": 3, "disagree": 0}, "on_each_pair's_order": {"agree": 3, "disagree": 0}, "mean_difference": 1.12, "mean_absolute_difference_as_percent_of_the_mean_size": 27.3, "mean_absolute_difference_in_changes_between_members_as_percent_of_their_mean_size": 0.9}, "dielectric-dependent hybrid against r²SCAN+rVV10": {"on_each_member's_sign": {"agree": 3, "disagree": 0}, "on_each_pair's_order": {"agree": 3, "disagree": 0}, "mean_difference": 1.4, "mean_absolute_difference_as_percent_of_the_mean_size": 34.0, "mean_absolute_difference_in_changes_between_members_as_percent_of_their_mean_size": 27.9}}}]}